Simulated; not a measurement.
{"formula": "MgSeO3·6H2O", "space_group": "R3", "property": "phonon spectrum", "method": {"name": "harmonic phonons by finite displacements in r²SCAN+rVV10", "program": "The DFT code for the forces and phonopy 4.13 for the interpolation, with our own scripts for the force constants and sums", "known_error": "In our tests of r²SCAN on insulators without moments, the highest optical frequency at Γ, without any longitudinal shift, was typically 1.3% from the measured one (91 crystals) and the entropy at 298 K 1.2% (62), with nine in ten within about 6 and 4%, but one soft polar mode was 30% too low."}, "notes": ["The force constants are from frozen waves at 4 distinct wavevectors, on a superlattice that is at least 11 Å across.", "The LO–TO splitting is from Born charges and ε∞ found by perturbation theory with r²SCAN.", "The optical frequencies at Γ are without the shift of the longitudinal modes.", "The sums over the modes are given whether or not the crystal survives to each temperature, and leave out anharmonicity and thermal expansion.", "The low modes, which move whole molecules or free atoms against one another, weren't tested against measurement.", "An instability between the calculated wavevectors could be missed, as could a weak one to a uniform strain.", "The Debye temperature is that of a Debye spectrum with the same mean frequency, and can lie far from the usual one, which rests on the sound waves.", "Wavevectors q are in the reciprocal axes of the conventional cell. After ≡ comes the shortest equivalent one.", "The remaining notes are on the crystal's structure and ground state.", "In a crystal of molecules, the gap in r²SCAN+rVV10 was typically 35 to 45% narrower than by G₀W₀ in our tests."], "caution": "Some of these results are doubtful; see the notes after them.", "values": {"has_imaginary_modes": false, "highest_frequency_cm-1": 3497, "optical_frequencies_at_gamma_cm-1": [93, 93, 104, 104, 118, 127, 181, 181, 187, 225, 233, 233, 238, 249, 249, 290, 290, 291, 344, 344, 390, 403, 403, 422, 449, 449, 469, 593, 609, 609, 674, 674, 729, 734, 734, 758, 794, 794, 798, 812, 819, 819, 905, 908, 908, 985, 992, 992, 1653, 1653, 1668, 1708, 1711, 1711, 3004, 3009, 3009, 3178, 3178, 3178, 3233, 3233, 3317, 3458, 3458, 3463], "highest_longitudinal_frequency_at_gamma_cm-1": 3497, "frequencies_at_zone_boundary_cm-1": {"q = (1/2, 0, 1/2)": [42, 50, 56, 83, 99, 111, 122, 132, 139, 146, 162, 189, 211, 218, 229, 246, 252, 267, 290, 295, 307, 351, 360, 380, 392, 397, 438, 446, 460, 473, 599, 609, 615, 669, 699, 730, 736, 743, 767, 774, 790, 804, 818, 833, 851, 900, 903, 924, 981, 989, 1000, 1652, 1656, 1669, 1696, 1711, 1727, 3002, 3014, 3039, 3173, 3183, 3201, 3234, 3270, 3330, 3458, 3465, 3479], "q = (0, 0, 3/2) ≡ (0, 1, 1/2)": [51, 51, 69, 88, 88, 95, 133, 134, 134, 160, 160, 196, 209, 209, 210, 270, 270, 270, 287, 287, 323, 326, 326, 371, 385, 385, 422, 478, 478, 483, 601, 601, 618, 690, 690, 716, 739, 739, 763, 790, 790, 812, 814, 814, 846, 889, 928, 928, 966, 998, 998, 1656, 1656, 1665, 1697, 1697, 1744, 3004, 3004, 3061, 3186, 3186, 3188, 3236, 3236, 3352, 3451, 3451, 3492], "q = (0, 1/2, 1)": [54, 61, 62, 89, 93, 106, 114, 128, 138, 152, 170, 197, 209, 214, 231, 243, 259, 275, 285, 291, 308, 327, 338, 358, 406, 420, 434, 449, 462, 479, 599, 606, 615, 674, 702, 725, 740, 747, 768, 770, 787, 803, 819, 837, 845, 895, 904, 934, 979, 991, 999, 1653, 1656, 1668, 1688, 1714, 1733, 2992, 3018, 3050, 3172, 3192, 3201, 3236, 3249, 3341, 3452, 3460, 3490]}, "dispersion_cm-1": {"(ζ, 0, 0)": {"ζ = 0": [0, 0, 0, 93, 95, 104, 105, 118, 127, 181, 187, 190, 225, 233, 238, 240, 249, 251, 290, 291, 312, 344, 345, 390, 403, 406, 422, 449, 456, 469, 593, 609, 614, 674, 694, 729, 734, 746, 758, 794, 798, 811, 812, 819, 855, 905, 908, 911, 985, 992, 1000, 1653, 1655, 1669, 1708, 1711, 1715, 3004, 3009, 3013, 3178, 3178, 3198, 3233, 3314, 3317, 3458, 3463, 3497], "ζ = 3/4*": [50, 55, 71, 85, 97, 105, 117, 131, 139, 148, 166, 187, 208, 213, 223, 259, 264, 270, 277, 295, 308, 332, 348, 376, 388, 403, 433, 452, 469, 479, 598, 606, 618, 677, 696, 723, 739, 751, 764, 772, 788, 804, 820, 829, 847, 894, 908, 933, 974, 993, 1000, 1654, 1656, 1668, 1687, 1714, 1734, 2993, 3011, 3062, 3178, 3185, 3198, 3235, 3247, 3343, 3454, 3458, 3490], "ζ = 3/2": [54, 61, 62, 89, 93, 106, 114, 128, 138, 152, 170, 197, 209, 214, 231, 243, 259, 275, 285, 291, 308, 327, 338, 358, 406, 420, 434, 449, 462, 479, 599, 606, 615, 674, 702, 725, 740, 747, 768, 770, 787, 803, 819, 837, 845, 895, 904, 934, 979, 991, 999, 1653, 1656, 1668, 1688, 1714, 1733, 2992, 3018, 3050, 3172, 3192, 3201, 3236, 3249, 3341, 3452, 3460, 3490]}, "(ζ, ζ, 0)": {"ζ = 0": [0, 0, 0, 93, 95, 104, 105, 118, 127, 181, 187, 190, 225, 233, 238, 240, 249, 251, 290, 291, 312, 344, 345, 390, 403, 406, 422, 449, 456, 469, 593, 609, 614, 674, 694, 729, 734, 746, 758, 794, 798, 811, 812, 819, 855, 905, 908, 911, 985, 992, 1000, 1653, 1655, 1669, 1708, 1711, 1715, 3004, 3009, 3013, 3178, 3178, 3198, 3233, 3314, 3317, 3458, 3463, 3497], "ζ = 1/3*": [45, 52, 66, 87, 92, 108, 122, 128, 143, 153, 171, 180, 196, 210, 231, 245, 268, 276, 283, 295, 306, 342, 347, 369, 402, 405, 429, 449, 464, 476, 597, 606, 615, 674, 698, 726, 734, 753, 766, 777, 788, 800, 820, 837, 845, 897, 905, 929, 981, 991, 999, 1653, 1657, 1668, 1691, 1714, 1730, 2994, 3016, 3041, 3173, 3185, 3204, 3234, 3262, 3342, 3455, 3460, 3492], "ζ = 1/2": [54, 61, 62, 89, 93, 106, 114, 128, 138, 152, 170, 197, 209, 214, 231, 243, 259, 275, 285, 291, 308, 327, 338, 358, 406, 420, 434, 449, 462, 479, 599, 606, 615, 674, 702, 725, 740, 747, 768, 770, 787, 803, 819, 837, 845, 895, 904, 934, 979, 991, 999, 1653, 1656, 1668, 1688, 1714, 1733, 2992, 3018, 3050, 3172, 3192, 3201, 3236, 3249, 3341, 3452, 3460, 3490]}, "(0, 0, ζ)": {"ζ = 0": [0, 0, 0, 93, 93, 104, 104, 118, 128, 181, 181, 201, 231, 233, 233, 249, 249, 250, 290, 290, 294, 344, 344, 391, 403, 403, 444, 449, 449, 479, 609, 609, 610, 674, 674, 730, 734, 734, 765, 794, 794, 804, 819, 819, 846, 908, 908, 910, 985, 992, 992, 1653, 1653, 1673, 1710, 1711, 1711, 3009, 3009, 3110, 3178, 3178, 3185, 3233, 3233, 3317, 3458, 3458, 3468], "ζ = 3/4*": [24, 52, 54, 93, 104, 109, 119, 124, 135, 152, 170, 203, 207, 224, 226, 250, 255, 260, 281, 284, 310, 339, 342, 373, 407, 410, 436, 449, 458, 477, 602, 609, 619, 672, 694, 726, 742, 747, 760, 772, 787, 808, 820, 829, 847, 898, 903, 932, 975, 992, 999, 1653, 1654, 1670, 1688, 1719, 1727, 2992, 3010, 3087, 3180, 3186, 3186, 3236, 3237, 3333, 3456, 3459, 3485], "ζ = 3/2": [51, 51, 69, 88, 88, 95, 133, 134, 134, 160, 160, 196, 209, 209, 210, 270, 270, 270, 287, 287, 323, 326, 326, 371, 385, 385, 422, 478, 478, 483, 601, 601, 618, 690, 690, 716, 739, 739, 763, 790, 790, 812, 814, 814, 846, 889, 928, 928, 966, 998, 998, 1656, 1656, 1665, 1697, 1697, 1744, 3004, 3004, 3061, 3186, 3186, 3188, 3236, 3236, 3352, 3451, 3451, 3492]}}, "density_of_states": {"bin_width_cm-1": 200, "percent_of_modes": [18, 18, 8, 15, 14, 0, 0, 0, 9, 0, 0, 0, 0, 0, 1, 7, 5, 4]}, "mean_frequency_cm-1": 1058, "mean_frequency_by_element_cm-1": {"Mg": 315, "H": 1676, "Se": 238, "O": 408}, "debye_temperature_of_the_mean_frequency_K": 2030, "widest_gap_cm-1": 1248, "branch_groups": [{"branches": 30, "range_cm-1": [0, 483], "kinetic_energy_percent": {"O": 76}}, {"branches": 3, "range_cm-1": [593, 620], "kinetic_energy_percent": {"H": 95}}, {"branches": 2, "range_cm-1": [668, 702], "kinetic_energy_percent": {"O": 63, "H": 21, "Se": 16}}, {"branches": 10, "range_cm-1": [716, 855], "kinetic_energy_percent": {"H": 84, "O": 14}}, {"branches": 3, "range_cm-1": [889, 936], "kinetic_energy_percent": {"H": 91}}, {"branches": 3, "range_cm-1": [966, 1001], "kinetic_energy_percent": {"H": 95}}, {"branches": 2, "range_cm-1": [1652, 1657], "kinetic_energy_percent": {"H": 94}}, {"branches": 1, "range_cm-1": [1665, 1673], "kinetic_energy_percent": {"H": 94}}, {"branches": 3, "range_cm-1": [1686, 1744], "kinetic_energy_percent": {"H": 94}}, {"branches": 3, "range_cm-1": [2992, 3110], "kinetic_energy_percent": {"H": 93}}, {"branches": 3, "range_cm-1": [3172, 3204], "kinetic_energy_percent": {"H": 94}}, {"branches": 3, "range_cm-1": [3232, 3352], "kinetic_energy_percent": {"H": 94}}, {"branches": 3, "range_cm-1": [3450, 3497], "kinetic_energy_percent": {"H": 94}}], "zero_point_energy_meV_per_atom": 196.8, "vibrational_free_energy_meV_per_atom": {"50 K": 197, "100 K": 195, "200 K": 189, "298 K": 178, "600 K": 121, "1000 K": 5}, "vibrational_entropy_J_per_K_mol_atoms": {"50 K": 1.3, "100 K": 3.8, "200 K": 8.6, "298 K": 12.8, "600 K": 23.0, "1000 K": 32.4}, "isochoric_heat_capacity_J_per_K_mol_atoms": {"50 K": 2.2, "100 K": 5.0, "200 K": 9.1, "298 K": 12.1, "600 K": 16.9, "1000 K": 19.8}, "isochoric_specific_heat_at_298_K_J_per_g_K": 1.07, "mean_on_site_force_constant_N_per_m": {"Mg": 179, "H": 241, "Se": 562, "O": 432}, "rms_displacement_along_one_axis_at_298_K_Å": null, "rms_displacement_along_one_axis_at_0_K_Å": null, "rms_displacement_by_axis_at_298_K_Å": null}, "measured": ["Measured: standard entropy 14.281 J/(K·mol of atoms) (298.15 K, derived from Gibbs energy and enthalpy).", "Measured: standard entropy 328.5 J/(mol K) for MgSeO3(H2O)6 (powder, 298.15 K, solubility and calorimetry).", "Measured: standard entropy 328.5 J/(mol K) for MgSeO3(H2O)6, or 14.28 J/(K·mol of atoms) (powder, 298.15 K, solubility and calorimetry)."], "structure": {"cell": {"a": 8.878, "c": 8.691}, "sites": [["Mg", "3a", 0, 0, -0.0031], ["H", "9b", 0.0204, 0.4148, 0.7899], ["H", "9b", 0.0214, 0.1794, 0.2558], ["H", "9b", 0.0318, 0.5543, 0.5031], ["H", "9b", 0.1284, 0.7619, 0.4991], ["Se", "3a", 0, 0, 0.5311], ["O", "9b", 0.0059, 0.8093, 0.8686], ["O", "9b", 0.0536, 0.1912, 0.4408], ["O", "9b", 0.1472, 0.4776, 0.8111]], "relaxed_in": "r²SCAN+rVV10", "starting_structure": "a calculated one from the Materials Project"}, "ground_state": {"method": "r²SCAN+rVV10", "program": "dft", "energy_above_hull_meV_per_atom": 0, "magnetic_order": "none"}, "notes_on_the_results": {"notes": ["No mode is imaginary at the wavevectors that were calculated. Between them the interpolation dips to 19i cm⁻¹ in a few modes, which is probably its own error. Calculated directly at q = (0, 0, 1/2), where it gave 19i, the lowest mode is 18 cm⁻¹.", "The zone's boundary is listed only where a wave doubles the cell. The softest mode there has 61% of its kinetic energy on O and 35% on Se. O moves furthest.", "The displacements are unsettled and may be far off, and the sums at 50 to 200 K are less sure than the rest, since they rest on the longest waves, which the interpolation makes too soft.", "The dispersion's lines are in the reciprocal axes of the conventional cell, and run from Γ up to the wave that doubles the primitive cell. A point with * is interpolated, which is least sure for the lowest branches, and can make a real mode imaginary. At ζ = 0 the longitudinal modes have their shift for that direction. Here the interpolation may well make the lowest modes too soft.", "The remaining notes are on the crystal's structure and ground state.", "Learned potentials relaxed some other structures of this formula and put them higher, and DFT didn't calculate them, so one may still be lower."]}, "run_times": {"this_property": ["r²SCAN+rVV10 single point, 2 runs (23 atoms): 18 s (4×4×4 k-mesh) and 18 s (54 k-points) on 4 vCPUs (Intel Xeon).", "r²SCAN+rVV10 single point, 230 runs: from 5 s (23 atoms, 4×4×4 k-mesh) to 31 s (46 atoms, 32 k-points) on 16 vCPUs, summing to 45 min.", "r²SCAN DFPT permittivity and Born charges with their ground state (23 atoms, 54 k-points, further k-points of its own for the field's response): 10 s on 16 vCPUs (AMD EPYC).", "phonopy, phonon spectrum and thermal properties from given force constants (23 atoms): 6 s on 4 vCPUs (AMD EPYC).", "phonopy, phonon density of states from given force constants (23 atoms): 3 s on 4 vCPUs (AMD EPYC).", "phonopy, phonon dispersion from given force constants (23 atoms): 2 s on 4 vCPUs (AMD EPYC).", "Together these used 12 vCPU-hours."]}}